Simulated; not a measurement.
{"formula": "Ni5Al", "space_group": "C2/m", "property": "orbital make-up of the electronic states", "method": {"name": "r²SCAN, with Löwdin's projections of the states", "program": "our DFT code", "known_error": "In our tests on 61 crystals, our DFT code and VASP agreed within 0.05 eV on a centre and 1 point on a share nine times in ten, but another choice of orbitals often changes a share by 10 to 60% of itself, and typically moves a centre by 0.1 eV, or by 0.3 for an early metal's d and 0.7 for a metal's p."}, "notes": ["Our DFT code projects the states on free atoms' orbitals, made orthogonal by Löwdin's method, and our own script averages over energy, so counts and shares are approximate.", "A shell's centre is the mean energy of the middle 80% of its filled states, over all its element's atoms, and its marks are the means around their 10% and 90% points. Its count includes its share of the bonds, so a formally empty shell has one too.", "Energies are from the Fermi level, and states are counted down to −12 eV, or −17 for Al 3p. A shell may have gaps between its marks, so its centre is a mean and needn't be a level. Weight in a distant band can pull a mark far out, and the centre too.", "Densities of states are of both spins, and are converged to about 5%, except beside narrow peaks and in dips. Those at the Fermi level are averaged over about 0.1 eV, so beside a steep edge they take in its tail.", "The rest of the states lies in shells that aren't named, such as most elements' outer s, or in no orbital, as between the atoms. Most metals' empty p shells aren't projected on, so their neighbours' counts and shares take in part of that weight.", "The remaining notes are on the crystal's structure and ground state.", "r²SCAN can give a metal moments that are too large, or that the real one lacks, and can choose the wrong order."], "caution": "The crystal's structure or ground state is in some doubt; see the notes after the results.", "values": {"filled_shells": {"Ni 3d": {"electrons_per_atom": 8.8, "centre_eV": -2.12, "lower_mark_eV": -4.0, "upper_mark_eV": -0.6}, "Al 3p": {"electrons_per_atom": 2.6, "centre_eV": -4.29, "lower_mark_eV": -7.1, "upper_mark_eV": -1.6}}, "states_at_the_fermi_level_per_eV_per_atom": 0.84, "mean_states_per_eV_per_atom_in_ranges_from_the_fermi_level": {"−1.5 to 0 eV": 1.85, "−0.3 to 0 eV": 1.07, "0 to 0.3 eV": 0.89, "0 to 1.5 eV": 0.51}, "shares_at_the_fermi_level_percent": {"Ni 3d": 88, "Al 3p": 3, "the rest": 9}, "states_at_the_fermi_level_per_eV_per_atom_of_its_element": {"Ni 3d": 0.89, "Al 3p": 0.17}}, "structure": {"cell": {"a": 7.809, "b": 3.522, "c": 4.957, "beta": 107.57}, "sites": [["Ni", "2a", 0, 0, 0], ["Ni", "4i", 0.3324, 0, 0.1626], ["Ni", "4i", 0.3336, 0, 0.67], ["Al", "2c", 0, 0, 0.5]], "relaxed_in": "r²SCAN", "starting_structure": "a calculated one from the Alexandria database"}, "ground_state": {"method": "r²SCAN", "program": "our DFT code", "energy_above_hull_meV_per_atom": 36, "magnetic_order": "ferromagnetic"}, "notes_on_the_results": {"notes": ["Within 1.5 eV of the Fermi level the density of states, per eV and atom and averaged over about 0.1 eV, is highest (2.68) at −1.05 eV. Within 1.5 eV of the Fermi level it is lowest (0.32) at +1.20 eV.", "The remaining notes are on the crystal's structure and ground state.", "Another structure of this formula, one from Alexandria in space group Cmmm, lies 19 meV per atom below the crystal."]}, "run_times": {"this_property": ["Our DFT code, r²SCAN single point with density of states (6 atoms, 968 k-points, 6,174-point k-mesh for the density of states, spin-polarised): 70 s on 16 vCPUs (AMD EPYC)."]}}